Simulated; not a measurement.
{"series": "Be on Ga's site in different crystals", "what_changes": "the host, in order of its band gap", "about": "These values are gathered from the members' own records, and the series may have further members that aren't given here. A pair of members is compared in the methods that have both. The methods disagree on it if two put it in opposite orders, each by more than any stated margin, and it's otherwise too close to tell if one is within that margin. Signs are counted likewise. A percentage is null where the mean size is within the margin. Agreement between methods doesn't show that they're right.", "quantities": [{"quantity": "the donor level, at which it stops being positive, in eV below the conduction-band bottom", "methods_and_checks": ["Each member is one guest atom in a supercell at one k-point, corrected for the cell's size, and usually by a larger cell in r²SCAN, which in narrow gaps has four. With VASP its structures were searched for in PBEsol and relaxed in r²SCAN, with rVV10 where that is named. The hybrids HSE06 and DD-RSH-CAM, in our DFT code, start mainly from those and from each other's, and r²SCAN's levels are set against HSE06's band edges, so the three aren't independent. Spin–orbit coupling is left out. Where an element has several sites, members may be on different ones. A value that isn't settled is left out, and the members' own records have further doubts. On 104 measured levels r²SCAN was 14% of the gap off on average, which passed our mark. It missed on 3d metals on a site and in Ge. On 105 measured levels HSE06 was 13% of the gap off on average, which passed our mark. It missed on 3d metals on a site, on interstitials and in Ge. On 98 measured levels DD-RSH-CAM was 16% of the gap off on average, which passed our mark. It missed on 3d metals on a site, on interstitials, in Ge, on single acceptors, on interstitial hydrogen and on 3d metals. The tests of the method as it's run here weren't blind: the calculation, and our rules for which values count, were refined after results on those cases had been seen, though nothing was fitted to them. In earlier blind tests against measurement, all three passed our mark on hydrogen and missed it on single donors, and r²SCAN passed it on 3d metals and missed it on single acceptors. A level in the gap is never negative, so the tally of signs says nothing here."], "members": [{"member": "GaSb (F-43m)", "note": "None was found in each method."}, {"member": "GaAlSb2 (P-4m2)", "note": "None was found in each method."}, {"member": "GaAs (F-43m)", "note": "None was found in each method."}, {"member": "Ga7AlAs8 (F-43m)", "note": "None was found in each method."}, {"member": "Ga3AlAs4 (P-43m)", "note": "None was found in each method."}, {"member": "GaAlAs2 (P-4m2)", "note": "None was found in each method."}, {"member": "ZnInGaO4 (R3m)", "note": "It isn't settled in r²SCAN.", "HSE06": 2.25, "DD-RSH-CAM": 2.7}, {"member": "GaP (F-43m)", "note": "None was found in each method."}, {"member": "Ga3AlP4 (P-43m)", "note": "None was found in each method."}, {"member": "GaAl3P4 (P-43m)", "note": "None was found in each method."}, {"member": "GaN (P6_3mc)", "note": "None is counted, though there may be one, in each method. In DD-RSH-CAM a state came from a start with a further trapped hole, which r²SCAN wasn't given."}, {"member": "Ga2O3 (C2/m)", "note": "It isn't settled in r²SCAN. It was also given starting structures that our other runs suggested, which other members may have lacked.", "HSE06": 3.25, "DD-RSH-CAM": 3.82}, {"member": "Ga2O3 (R-3c)", "note": "It is (+1/−1) in r²SCAN and HSE06.", "r²SCAN": 3.47, "HSE06": 3.38, "DD-RSH-CAM": 3.8}, {"member": "GaAl7N8 (Cm)", "note": "None is counted, though there may be one, in r²SCAN and HSE06. In DD-RSH-CAM a state came from a start with a further trapped hole, which r²SCAN wasn't given.", "DD-RSH-CAM": 5.83}], "agreement": {"margin": 0.05, "all methods": {"on_each_member's_sign": {"agree": 3, "disagree": 0}, "on_each_pair's_order": {"agree": 2, "disagree": 0, "too_close_to_tell": 1}}, "HSE06 against DD-RSH-CAM": {"on_each_member's_sign": {"agree": 3, "disagree": 0}, "on_each_pair's_order": {"agree": 2, "disagree": 0, "too_close_to_tell": 1}, "mean_difference": -0.48, "mean_absolute_difference_as_percent_of_the_mean_size": 14.0, "mean_absolute_difference_in_changes_between_members_as_percent_of_their_mean_size": 13.4}}}, {"quantity": "the acceptor level, at which it turns negative, in eV above the valence-band top", "methods_and_checks": ["Each member is one guest atom in a supercell at one k-point, corrected for the cell's size, and usually by a larger cell in r²SCAN, which in narrow gaps has four. With VASP its structures were searched for in PBEsol and relaxed in r²SCAN, with rVV10 where that is named. The hybrids HSE06 and DD-RSH-CAM, in our DFT code, start mainly from those and from each other's, and r²SCAN's levels are set against HSE06's band edges, so the three aren't independent. Spin–orbit coupling is left out. Where an element has several sites, members may be on different ones. A value that isn't settled is left out, and the members' own records have further doubts. On 104 measured levels r²SCAN was 14% of the gap off on average, which passed our mark. It missed on 3d metals on a site and in Ge. On 105 measured levels HSE06 was 13% of the gap off on average, which passed our mark. It missed on 3d metals on a site, on interstitials and in Ge. On 98 measured levels DD-RSH-CAM was 16% of the gap off on average, which passed our mark. It missed on 3d metals on a site, on interstitials, in Ge, on single acceptors, on interstitial hydrogen and on 3d metals. The tests of the method as it's run here weren't blind: the calculation, and our rules for which values count, were refined after results on those cases had been seen, though nothing was fitted to them. In earlier blind tests against measurement, all three passed our mark on hydrogen and missed it on single donors, and r²SCAN passed it on 3d metals and missed it on single acceptors. A level in the gap is never negative, so the tally of signs says nothing here."], "members": [{"member": "GaSb (F-43m)", "note": "A hydrogen-like model gives it in each method.", "r²SCAN+rVV10": 0.02, "HSE06": 0.02, "DD-RSH-CAM": 0.02}, {"member": "GaAlSb2 (P-4m2)", "note": "A hydrogen-like model gives it in each method.", "r²SCAN+rVV10": 0.02, "HSE06": 0.02, "DD-RSH-CAM": 0.02}, {"member": "GaAs (F-43m)", "note": "A hydrogen-like model gives it in each method.", "r²SCAN": 0.03, "HSE06": 0.03, "DD-RSH-CAM": 0.03}, {"member": "Ga7AlAs8 (F-43m)", "note": "A hydrogen-like model gives it in each method.", "r²SCAN": 0.04, "HSE06": 0.04, "DD-RSH-CAM": 0.04}, {"member": "Ga3AlAs4 (P-43m)", "note": "A hydrogen-like model gives it in each method.", "r²SCAN": 0.04, "HSE06": 0.04, "DD-RSH-CAM": 0.04}, {"member": "GaAlAs2 (P-4m2)", "note": "A hydrogen-like model gives it in each method.", "r²SCAN": 0.04, "HSE06": 0.04, "DD-RSH-CAM": 0.04}, {"member": "ZnInGaO4 (R3m)", "note": "It rests on a trapped carrier's orbital in r²SCAN.", "r²SCAN": 1.49, "HSE06": 1.32, "DD-RSH-CAM": 2.7}, {"member": "GaP (F-43m)", "note": "A hydrogen-like model gives it in each method.", "r²SCAN": 0.06, "HSE06": 0.06, "DD-RSH-CAM": 0.06}, {"member": "Ga3AlP4 (P-43m)", "note": "A hydrogen-like model gives it in each method.", "r²SCAN": 0.08, "HSE06": 0.08, "DD-RSH-CAM": 0.08}, {"member": "GaAl3P4 (P-43m)", "note": "A hydrogen-like model gives it in each method.", "r²SCAN": 0.12, "HSE06": 0.12, "DD-RSH-CAM": 0.12}, {"member": "GaN (P6_3mc)", "note": "It rests on a trapped carrier's orbital in r²SCAN. In DD-RSH-CAM a state came from a start with a further trapped hole, which r²SCAN wasn't given.", "r²SCAN": 0.48, "HSE06": 0.32, "DD-RSH-CAM": 0.84}, {"member": "Ga2O3 (C2/m)", "note": "It rests on a trapped carrier's orbital in r²SCAN. It was also given starting structures that our other runs suggested, which other members may have lacked.", "r²SCAN": 1.6, "HSE06": 1.22, "DD-RSH-CAM": 2.6}, {"member": "Ga2O3 (R-3c)", "note": "It is (+1/−1) in r²SCAN and HSE06.", "r²SCAN": 1.17, "HSE06": 1.26, "DD-RSH-CAM": 2.18}, {"member": "GaAl7N8 (Cm)", "note": "It rests on a trapped carrier's orbital in r²SCAN. In DD-RSH-CAM a state came from a start with a further trapped hole, which r²SCAN wasn't given.", "r²SCAN": 1.23, "HSE06": 1.02, "DD-RSH-CAM": 1.75}], "agreement": {"margin": 0.05, "all methods": {"on_each_member's_sign": {"agree": 8, "disagree": 0, "too_close_to_tell": 6}, "on_each_pair's_order": {"agree": 61, "disagree": 2, "too_close_to_tell": 28}}, "DD-RSH-CAM against HSE06": {"on_each_member's_sign": {"agree": 8, "disagree": 0, "too_close_to_tell": 6}, "on_each_pair's_order": {"agree": 63, "disagree": 0, "too_close_to_tell": 28}, "mean_difference": 0.352, "mean_absolute_difference_as_percent_of_the_mean_size": 88.2, "mean_absolute_difference_in_changes_between_members_as_percent_of_their_mean_size": 98.7}, "r²SCAN against HSE06": {"on_each_member's_sign": {"agree": 8, "disagree": 0, "too_close_to_tell": 4}, "on_each_pair's_order": {"agree": 47, "disagree": 2, "too_close_to_tell": 17}, "mean_difference": 0.0692, "mean_absolute_difference_as_percent_of_the_mean_size": 18.2, "mean_absolute_difference_in_changes_between_members_as_percent_of_their_mean_size": 23.1}, "r²SCAN+rVV10 against HSE06": {"on_each_member's_sign": {"agree": 0, "disagree": 0, "too_close_to_tell": 2}, "on_each_pair's_order": {"agree": 0, "disagree": 0, "too_close_to_tell": 1}, "mean_difference": 0.0, "mean_absolute_difference_as_percent_of_the_mean_size": null, "mean_absolute_difference_in_changes_between_members_as_percent_of_their_mean_size": null}}}, {"quantity": "formation energy from the elements at 0 K, with the Fermi level in mid-gap, in eV", "methods_and_checks": ["The guest comes from its element at 0 K, and any atom that it replaces returns to its own, so no compound limits their chemical potentials. The Fermi level is in the middle of HSE06's gap, and each method has its own lowest charge there. The elements have r²SCAN's structures and magnetic orders in each method, but for weak moments and moves worth under 0.05 eV, and any change that r²SCAN found in a larger supercell is added in each. Unless it's noted otherwise, the r²SCAN and rev-vdW-DF2 values are VASP's, shifted by our DFT code's difference from it on single points in r²SCAN. The HSE06 value comes from the same code and supercells as its levels, with no dispersion forces. The rev-vdW-DF2 value comes from single points in VASP on r²SCAN's structures and spins, at each charge within 0.5 eV of the lowest in r²SCAN. HSE06's and rev-vdW-DF2's formation energies haven't been checked against measurements."], "members": [{"member": "GaSb (F-43m)", "r²SCAN+rVV10": 0.38, "HSE06": 0.34, "rev-vdW-DF2": 0.18}, {"member": "GaAlSb2 (P-4m2)", "r²SCAN+rVV10": 0.55, "HSE06": 0.51, "rev-vdW-DF2": 0.35}, {"member": "GaAs (F-43m)", "r²SCAN": 0.32, "HSE06": 0.35, "rev-vdW-DF2": 0.08}, {"member": "Ga7AlAs8 (F-43m)", "r²SCAN": 0.32, "HSE06": 0.35, "rev-vdW-DF2": 0.04}, {"member": "Ga3AlAs4 (P-43m)", "r²SCAN": 0.33, "HSE06": 0.36, "rev-vdW-DF2": 0.07}, {"member": "GaAlAs2 (P-4m2)", "r²SCAN": 0.4, "HSE06": 0.42, "rev-vdW-DF2": 0.14}, {"member": "ZnInGaO4 (R3m)", "r²SCAN": 0.84, "HSE06": 0.94, "rev-vdW-DF2": 0.45}, {"member": "GaP (F-43m)", "r²SCAN": 0.15, "HSE06": 0.16, "rev-vdW-DF2": -0.14}, {"member": "Ga3AlP4 (P-43m)", "r²SCAN": 0.32, "HSE06": 0.33, "rev-vdW-DF2": 0.03}, {"member": "GaAl3P4 (P-43m)", "r²SCAN": 0.65, "HSE06": 0.64, "rev-vdW-DF2": 0.36}, {"member": "GaN (P6_3mc)", "note": "In DD-RSH-CAM a state came from a start with a further trapped hole, which r²SCAN wasn't given.", "r²SCAN": 0.34, "HSE06": 0.42, "rev-vdW-DF2": 0.0}, {"member": "Ga2O3 (C2/m)", "note": "It was also given starting structures that our other runs suggested, which other members may have lacked.", "r²SCAN": 0.15, "HSE06": 0.2, "rev-vdW-DF2": -0.2}, {"member": "Ga2O3 (R-3c)", "r²SCAN": 0.47, "HSE06": 0.45, "rev-vdW-DF2": 0.16}, {"member": "GaAl7N8 (Cm)", "note": "In DD-RSH-CAM a state came from a start with a further trapped hole, which r²SCAN wasn't given.", "r²SCAN": -0.09, "HSE06": -0.08, "rev-vdW-DF2": -0.43}], "agreement": {"margin": 0.1, "all methods": {"on_each_member's_sign": {"agree": 6, "disagree": 2, "too_close_to_tell": 6}, "on_each_pair's_order": {"agree": 57, "disagree": 0, "too_close_to_tell": 34}}, "rev-vdW-DF2 against HSE06": {"on_each_member's_sign": {"agree": 6, "disagree": 2, "too_close_to_tell": 6}, "on_each_pair's_order": {"agree": 57, "disagree": 0, "too_close_to_tell": 34}, "mean_difference": -0.307, "mean_absolute_difference_as_percent_of_the_mean_size": 77.5, "mean_absolute_difference_in_changes_between_members_as_percent_of_their_mean_size": 39.5}, "r²SCAN against HSE06": {"on_each_member's_sign": {"agree": 11, "disagree": 0, "too_close_to_tell": 1}, "on_each_pair's_order": {"agree": 45, "disagree": 0, "too_close_to_tell": 21}, "mean_difference": -0.0283, "mean_absolute_difference_as_percent_of_the_mean_size": 8.5, "mean_absolute_difference_in_changes_between_members_as_percent_of_their_mean_size": 14.4}, "r²SCAN+rVV10 against HSE06": {"on_each_member's_sign": {"agree": 2, "disagree": 0}, "on_each_pair's_order": {"agree": 1, "disagree": 0}, "mean_difference": 0.04, "mean_absolute_difference_as_percent_of_the_mean_size": 9.4, "mean_absolute_difference_in_changes_between_members_as_percent_of_their_mean_size": 0.0}}}]}